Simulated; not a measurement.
{"formula": "FeS", "space_group": "P-62c", "property": "electric field gradients and quadrupole couplings", "method": {"name": "r²SCAN", "program": "dft", "known_error": "In our tests on 74 crystals, none a known magnet or with a U, 83 quadrupole couplings lay typically 10% from the measured ones, but small ones can be far off, and in four salts with nearly degenerate d orbitals Fe's Mössbauer splittings were mostly 1.6 to 3 times too large."}, "notes": ["The gradients are for atoms at rest. Vzz is the tensor's principal value of largest size. A coupling is the size of eQVzz/h, for the isotope's tabulated quadrupole moment Q (Stone, IAEA, INDC(NDS)-0833, 2021). A site's number counts its element's sites in the structure's order.", "The gradients are those of the magnetic state, whose order, uneven filling of the orbitals or slight distortion can give a site a gradient or an asymmetry that the structure's symmetry forbids. Where it makes a site's atoms differ, the largest is given. An NQR line leaves out the hyperfine field of that order, which would split it.", "The remaining notes are on the crystal's structure and ground state.", "A real form can lie above another if it is made at high pressure or temperature. DFT can also misrank two forms, as r²SCAN puts rutile above anatase, and hcp Co above bcc.", "r²SCAN's large moments can open a gap in a chalcogenide or pnictide of Fe, Co or Ni that is really a metal, as FeSe is, though a real gap may also be over twice as wide.", "r²SCAN can choose the wrong magnetic order, or give one to a crystal that really has none."], "caution": "The crystal's structure or ground state is in some doubt; see the notes after the results.", "structure": {"cell": {"a": 5.944, "c": 11.819}, "sites": [["Fe", "12i", 0.0733, 0.3978, 0.1219], ["S", "2a", 0, 0, 0], ["S", "4f", "1/3", "2/3", 0.5251], ["S", "6h", 0.3346, 0.3347, 0.25]], "relaxed_in": "r²SCAN", "starting_structure": "a measured one from the Crystallography Open Database"}, "values": {"sites": {"Fe": {"Vzz_1e21_V_per_m2": -4.56, "asymmetry": 0.61}, "S1": {"Vzz_1e21_V_per_m2": -2.72, "asymmetry": 0.0, "Vzz_axis": "along c", "isotope": "33S", "quadrupole_coupling_size_MHz": 4.56, "highest_NQR_line_MHz": 2.28}, "S2": {"Vzz_1e21_V_per_m2": -0.28, "asymmetry": 0.0, "Vzz_axis": "along c", "isotope": "33S", "quadrupole_coupling_size_MHz": 0.47, "highest_NQR_line_MHz": 0.235}, "S3": {"Vzz_1e21_V_per_m2": -1.09, "asymmetry": 0.43, "Vzz_axis": "at right angles to c", "isotope": "33S", "quadrupole_coupling_size_MHz": 1.83, "highest_NQR_line_MHz": 0.941}}}, "ground_state": {"method": "r²SCAN", "program": "dft", "energy_above_hull_meV_per_atom": 41, "magnetic_order": "antiferromagnetic"}, "notes_on_the_results": {"notes": ["By Löwdin's projections, S1's p orbital along the axis of Vzz holds 1.71 electrons, and the two across it 1.65 each on average; S2's p orbital along the axis of Vzz holds 1.62 electrons, and the two across it 1.62 each on average; S3's p orbital along the axis of Vzz holds 1.64 electrons, and the two across it 1.61 each on average. These counts move charge from anions to cations, so they compare only between sites with like neighbours, and to about 0.03 electron. In our tests an imbalance of under 0.2 electron followed the gradient poorly.", "The remaining notes are on the crystal's structure and ground state.", "The crystal lies 41 meV per atom above another structure of this formula, a measured one (COD 4124261) in space group P4/nmm."]}, "run_times": {"this_property": ["r²SCAN single point with electric field gradients (24 atoms, 196 k-points, spin-polarised): 50 s on 16 vCPUs (AMD EPYC).", "r²SCAN single point (24 atoms, 196 k-points, spin-polarised): 75 s on 16 vCPUs (AMD EPYC).", "Together these used 33 vCPU-minutes."]}}